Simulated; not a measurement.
{"formula": "Ti6Ni5Ir", "space_group": "C2/m", "property": "plasma frequency and Fermi velocity", "method": {"name": "r²SCAN", "program": "The DFT code and BoltzTraP2 26.3.1", "known_error": "In our tests on 28 metals, its plasma frequencies missed the measured ones by 13% in the median and were mostly too high, most of all in the magnets Fe and FeSn, at 1.7 and 2.6 times the measured."}, "notes": ["BoltzTraP2 interpolated the bands from 7613 irreducible k-points. The sums over the Fermi surface are at 300 K, without spin–orbit coupling. The plasma frequency is Drude's, unscreened. All electrons are taken to have one mean free path λ, which isn't calculated. Correlations that make electrons heavier are left out.", "These are the figures of the magnetic order that is given, and can change much with that order.", "The remaining notes are on the crystal's structure and ground state.", "r²SCAN can give a metal moments that are too large, or that the real one lacks, and can choose the wrong order."], "caution": "The crystal's structure or ground state is in some doubt; see the notes after the results.", "structure": {"cell": {"a": 13.639, "b": 5.972, "c": 4.33, "beta": 111.8}, "sites": [["Ti", "4g", 0, 0.2442, 0], ["Ti", "8j", 0.1746, 0.2486, 0.705], ["Ni", "2c", 0, 0, 0.5], ["Ni", "4i", 0.1574, 0, 0.224], ["Ni", "4i", 0.3429, 0, 0.79], ["Ir", "2d", 0, 0.5, 0.5]], "relaxed_in": "r²SCAN", "starting_structure": "a calculated one from the Alexandria database"}, "values": {"plasma_frequency_eV": 2.27, "rms_fermi_velocity_1e5_m_per_s": 2.02, "resistivity_times_mean_free_path_1e-16_ohm_m2": 21.0, "lowest_plasma_frequency_eV": 1.67, "highest_plasma_frequency_eV": 2.57, "resistivity_times_mean_free_path_along_best_axis_1e-16_ohm_m2": 17.2, "resistivity_times_mean_free_path_along_worst_axis_1e-16_ohm_m2": 35.5}, "ground_state": {"method": "r²SCAN", "program": "dft", "energy_above_hull_meV_per_atom": 34, "magnetic_order": "antiferromagnetic", "kind_of_order_is_decided_in_this_method": false}, "notes_on_the_results": {"notes": ["The plasma frequency is 2.57 eV along b, 2.45 at 13° from the normal to the ab plane and 1.67 at 13° from a, with a root mean square of 2.27. On their own k-mesh, these sums have 0.66 states per eV and atom at the Fermi level.", "The resistivity times λ is 17.2 × 10⁻¹⁶ Ω m² along b, 17.8 at 14° from the normal to the ab plane and 35.5 at 14° from a, with a harmonic mean of 21.0.", "The remaining notes are on the crystal's structure and ground state.", "The magnetic order is undecided, since the lowest states are too close to rank with confidence.", "In its magnetic order, a distortion shifts atoms by up to 0.06 Å, which is averaged out in the structure that is given."]}, "run_times": {"this_property": ["r²SCAN single point with band energies, 56 runs (24 atoms, 288 k-points, spin-polarised): from 3.2 min (bands at 246 k-points) to 9.3 min (bands at 245 k-points) on 16 vCPUs (AMD EPYC), summing to 4.1 h.", "BoltzTraP2, band interpolation and Boltzmann transport, 4 runs (24 atoms, 32 bands): from 7 s (148 irreducible k-points) to 63 s (2,702 irreducible k-points) on 4 vCPUs (AMD EPYC), summing to 93 s.", "BoltzTraP2, band interpolation and Boltzmann transport (24 atoms, 32 bands, 7,613 irreducible k-points): 2.4 min on 32 vCPUs (AMD EPYC).", "Together these used 67 vCPU-hours."]}}